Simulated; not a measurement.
{"formula": "Y3RhGa3", "space_group": "C2/m", "property": "plasma frequency and Fermi velocity", "method": {"name": "r²SCAN", "program": "The DFT code and BoltzTraP2 26.3.1", "known_error": "In our tests on 28 metals, its plasma frequencies missed the measured ones by 13% in the median and were mostly too high, most of all in the magnets Fe and FeSn, at 1.7 and 2.6 times the measured."}, "notes": ["BoltzTraP2 interpolated the bands from 4591 irreducible k-points. The sums over the Fermi surface are at 300 K, without spin–orbit coupling. The plasma frequency is Drude's, unscreened. All electrons are taken to have one mean free path λ, which isn't calculated. Correlations that make electrons heavier are left out."], "values": {"plasma_frequency_eV": 2.32, "rms_fermi_velocity_1e5_m_per_s": 3.16, "resistivity_times_mean_free_path_1e-16_ohm_m2": 31.0, "lowest_plasma_frequency_eV": 1.49, "highest_plasma_frequency_eV": 3.06, "resistivity_times_mean_free_path_along_best_axis_1e-16_ohm_m2": 18.5, "resistivity_times_mean_free_path_along_worst_axis_1e-16_ohm_m2": 64.3}, "structure": {"cell": {"a": 10.854, "b": 4.272, "c": 14.098, "beta": 110.08}, "sites": [["Y", "4i", 0.0298, 0, 0.3822], ["Y", "4i", 0.1045, 0, 0.9225], ["Y", "4i", 0.2389, 0, 0.2353], ["Rh", "4i", 0.2547, 0, 0.5946], ["Ga", "4i", 0.3629, 0, 0.4594], ["Ga", "4i", 0.392, 0, 0.9235], ["Ga", "4i", 0.4645, 0, 0.7654]], "relaxed_in": "r²SCAN", "starting_structure": "a calculated one from the Alexandria database"}, "ground_state": {"method": "r²SCAN", "program": "dft", "energy_above_hull_meV_per_atom": 16, "magnetic_order": "none"}, "notes_on_the_results": {"notes": ["The plasma frequency is 3.06 eV along b, 2.14 at 3° from the normal to the bc plane and 1.49 at 3° from c, with a root mean square of 2.32. On their own k-mesh, these sums have 0.45 states per eV and atom at the Fermi level.", "The resistivity times λ is 18.5 × 10⁻¹⁶ Ω m² along b, 36.9 normal to the bc plane and 64.3 along c, with a harmonic mean of 31.0."]}, "run_times": {"this_property": ["r²SCAN single point with band energies, 13 runs (14 atoms, 144 k-points): from 13 s (bands at 82 k-points) to 71 s (bands at 1,148 k-points) on 16 vCPUs (AMD EPYC), summing to 9.8 min.", "BoltzTraP2, band interpolation and Boltzmann transport, 4 runs (14 atoms, 10 bands): from 2 s (82 irreducible k-points) to 11 s (1,504 irreducible k-points) on 4 vCPUs (AMD EPYC), summing to 19 s.", "BoltzTraP2, band interpolation and Boltzmann transport (14 atoms, 10 bands, 4,591 irreducible k-points): 52 s on 32 vCPUs (AMD EPYC).", "Together these used 3.1 vCPU-hours."]}}